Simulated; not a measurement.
{"formula": "Sr3SnS4", "space_group": "Pmm2", "property": "spin–orbit splittings at the band edges", "method": {"name": "r²SCAN with spin–orbit coupling", "program": "dft", "known_error": "In our tests on 11 semiconductors with no atom heavier than tellurium, r²SCAN's split-off energies were typically 5% under the measured ones (in Carrier and Wei, arXiv:cond-mat/0403409), while its gaps are usually too narrow, and its spin splittings have had only one test against measurement (Sakano et al., arXiv:1205.3005)."}, "notes": ["The bands, and so the gap, were made self-consistent with spin–orbit coupling, with no atom moved.", "Coordinates of k are in the reciprocal axes of the conventional cell."], "caution": "The crystal's structure or ground state is in some doubt; see the notes after the results.", "structure": {"cell": {"a": 4.207, "b": 11.939, "c": 4.259}, "sites": [["Sr", "1a", 0, 0, 0], ["Sr", "2h", 0.5, 0.2536, 0.4984], ["Sn", "1b", 0, 0.5, 0.0011], ["S", "1c", 0.5, 0, 0.4997], ["S", "1d", 0.5, 0.5, 0.4058], ["S", "2g", 0, 0.252, 0.0009]], "relaxed_in": "r²SCAN+rVV10", "starting_structure": "a calculated one from the Open Quantum Materials Database"}, "values": {"r²SCAN_gap_without_the_coupling_eV": 0.91, "r²SCAN_gap_with_the_coupling_eV": 0.85, "valence_top_at": "zone-boundary point k = (0, 0.5, 0.5)", "conduction_bottom_at": "near k = (0.02, 0, 0.5)", "valence_spin_splitting_meV": 0, "valence_spin_splitting_coefficient_α_eV_Å": 0.14, "conduction_spin_splitting_meV": 62, "conduction_spin_splitting_coefficient_α_eV_Å": 1.0}, "ground_state": {"method": "r²SCAN+rVV10", "program": "dft", "energy_above_hull_meV_per_atom": 28, "magnetic_order": "none"}, "notes_on_the_results": {"notes": ["Without the coupling, neither edge is a threefold level that lies clear of the other bands, so no split-off energy is given.", "Spins at the valence edge: the band's two branches lie within 1 meV of each other. Near the zone-boundary point k = (0, 0.5, 0.5) they part by 2αk, with a linear coefficient α of 0.14 eV Å along [1 0 0] and next to nothing across it. The spins keep mostly to one axis, along [0 1 0]. Their component along it makes up 100% of their squared length, with each direction of k weighted by its splitting squared. Rashba's pattern makes up 53% of the spins' squared length, with the same weights.", "Spins at the conduction edge: the band's two branches lie 62 meV apart. The edge lies 0.031 Å⁻¹ from the zone-boundary point k = (0, 0, 0.5), where time reversal makes them meet, and 21 meV lower than the band there. Near that point they part by 2αk, with a linear coefficient α of 1.04 eV Å along [1 0 0] and next to nothing across it. The spins keep mostly to one axis, along [0 1 0]. Their component along it makes up 100% of their squared length, with each direction of k weighted by its splitting squared. Rashba's pattern makes up 50% of the spins' squared length, with the same weights.", "The remaining notes are on the crystal's structure and ground state.", "At its size, the gap in r²SCAN+rVV10 is typically 20 to 40% too narrow, by our tests, and can be under half the real one."]}, "run_times": {"this_property": ["r²SCAN single point, 2 runs (8 atoms): 11 s (50 k-points) and 18 s (196 k-points) on 4 vCPUs (AMD EPYC).", "r²SCAN single point with band energies, 2 runs (8 atoms, 50 k-points): 15 s (bands at 25 k-points) and 21 s (bands at 85 k-points) on 4 vCPUs (AMD EPYC).", "r²SCAN+SOC single point with band energies (8 atoms, 50 k-points, with a search for the band edges over many further k-points): 37 s on 16 vCPUs (AMD EPYC).", "Together these used 14 vCPU-minutes."]}}